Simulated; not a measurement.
{"formula": "La2NiPaS5", "space_group": "Cmc2_1", "property": "magnetic ground state among collinear orders", "method": {"name": "r²SCAN", "program": "dft", "known_error": "On compounds of Ce, Yb and the actinides in our tests, it told rightly whether a magnet has a net moment or is an antiferromagnet in 29 of 41, and gave moments to 30 of 43 that have no magnetic order. Its competing phases and elements may have used any of our builds. Put on one zero, their energies agreed within 0.13 meV per atom in nine of ten, but about one magnetic run in fifty ended in another state."}, "notes": ["The moments are spins alone, and a site's is that within a sphere whose radius is about 0.4 of its atom's shortest bond.", "The values with spin–orbit coupling rest on a further run, with no atom moved and the spins started along c. All the others leave it out.", "Few compounds of Pa have been made, so a missing competing phase is likelier than usual.", "A partly filled 5f shell has several states in r²SCAN, and a calculation can end in one that is up to 0.1 eV per atom above the lowest, with another gap and another ranking of the magnetic orders. In our tests, r²SCAN's volumes for metals with moments on uranium, plutonium or americium ran from 6% too small to 15% too large.", "DFT can miss strong correlation in the 5f bands of protactinium, so the real states at the Fermi level may be quite different.", "r²SCAN can give a metal moments that are too large, or that the real one lacks, and can choose the wrong order."], "caution": "Some of these results are doubtful; see the notes after them.", "values": {"magnetic_order": "antiferromagnetic", "kind_of_order_is_decided_in_this_method": true, "net_moment_μB_per_formula_unit": 0.0, "site_moments_μB": {"Pa": [0.58, -0.58]}, "with_spin_orbit": {"sizes_of_spin_moments_μB": {"Pa": 0.5}}, "without_it_on_the_same_k_points": {"sizes_of_spin_moments_μB": {"Pa": 0.58}}, "list_of_orders": [{"order": "the ground state's order (spins opposed in none of the Pa–Pa pairs at 3.90 Å, all at 6.87 Å and all at 8.44 Å)", "energy_meV_per_magnetic_atom": -9.9}, {"order": "spins opposed in none of the Pa–Pa pairs at 3.90 Å, all at 6.87 Å and none at 8.44 Å", "energy_meV_per_magnetic_atom": -9.6}, {"order": "spins opposed in none of the Pa–Pa pairs at 3.90 Å, half at 6.87 Å and half at 8.44 Å", "energy_meV_per_magnetic_atom": -3.7}, {"order": "spins opposed in none of the Pa–Pa pairs at 3.90 Å, none at 6.87 Å and all at 8.44 Å", "energy_meV_per_magnetic_atom": -0.5}, {"order": "parallel spins", "energy_meV_per_magnetic_atom": 0}, {"order": "spins opposed in all of the Pa–Pa pairs at 3.90 Å, half at 6.87 Å and all at 8.44 Å (0.3 μB on Pa)", "energy_meV_per_magnetic_atom": 63}]}, "structure": {"cell": {"a": 3.897, "b": 16.564, "c": 12.227}, "sites": [["La", "4a", 0, 0.1151, 0], ["La", "4a", 0, 0.1157, 0.3494], ["Ni", "4a", 0, 0.4416, 0.0708], ["Pa", "4a", 0, 0.1757, 0.6758], ["S", "4a", 0, 0.018, 0.6587], ["S", "4a", 0, 0.3039, 0.3358], ["S", "4a", 0, 0.3134, 0.0178], ["S", "4a", 0, 0.3414, 0.6737], ["S", "4a", 0, 0.4956, 0.4082]], "relaxed_in": "r²SCAN", "starting_structure": "a calculated one from the Alexandria database"}, "ground_state": {"method": "r²SCAN", "program": "dft", "energy_above_hull_meV_per_atom": 81}, "notes_on_the_results": {"notes": ["By their coarse meshes of k-points, the list's energies can be several meV off.", "The moments on protactinium are the spins alone, without the orbital moment, which opposes the spin and is usually as large or larger. The real moments on protactinium, and their order, may be quite different, and in many such metals they vanish.", "Spins are parallel out to 3.90 Å, and opposed in all of the Pa–Pa pairs at 6.87 Å and in none at 7.79 Å. The spins form alternating (001) layers, 6.1 Å apart.", "This is the lowest state found from nine collinear starts. The list's distances and energies, per Pa, are from rougher runs with fewer k-points, on the structure relaxed from parallel spins. With the full k-points, and relaxed only where that promised a gain, this state lies 8.5 meV per Pa below parallel spins. Relaxing this order promised next to no gain, so its structure is the one to which the parallel start relaxed. The list leaves out further states, from +63 up.", "The ground state's bands, in r²SCAN, touch or overlap only slightly, and that functional can close a real gap.", "Spin–orbit coupling takes the ground state's density of states at the Fermi level from 0.14 to 0.27 per eV per atom."]}}